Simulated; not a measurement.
{"formula": "Ra2CmO4", "space_group": "Pbam", "property": "band gap", "method": {"name": "HSE06, without phonons or spin–orbit coupling, but for the values that name the coupling", "program": "dft", "known_error": "We have no test on such magnets, and in our tests on four magnetic dioxides of actinides HSE06 missed the measured gap by 0.3 eV on average."}, "notes": ["Whether the gap is direct is judged in the zone of the magnetic cell, which is twice as large as the crystal's primitive cell and folds its bands.", "That is with the moments along c, and is only an estimate, since a magnet's band edges may be other states in the two methods.", "The remaining notes are on the crystal's structure and ground state.", "Nearly all the compounds of Cm and Ra from which the hull is built are copies of like elements' compounds, so a missing competing phase is likelier than usual.", "A partly filled 5f shell has several states in r²SCAN, and a calculation can end in one that is up to 0.1 eV per atom above the lowest, with another gap and another ranking of the magnetic orders.", "The ground state's moments on curium are the spins alone, without the orbital moments that spin–orbit coupling brings. The real moments on curium, and their order, may be quite different, or they may vanish.", "r²SCAN puts the filled 5f levels of curium too high and the empty ones too low, so the real gap may be much wider than r²SCAN's, as it was by 1.5 to 2 eV in our tests of three dioxides.", "r²SCAN can choose the wrong magnetic order, or give one to a crystal that really has none."], "caution": "The crystal's structure or ground state is in some doubt; see the notes after the results.", "structure": {"cell": {"a": 6.689, "b": 10.877, "c": 3.758}, "sites": [["Ra", "4g", 0.0646, 0.3249, 0], ["Cm", "2b", 0, 0, 0.5], ["O", "4g", 0.2107, 0.0487, 0], ["O", "4h", 0.1267, 0.8231, 0.5]], "relaxed_in": "r²SCAN", "starting_structure": "a guess, made by putting other elements into another crystal's structure, with its cell estimated from like compounds, by learned potentials and a fit to DFT's volumes"}, "values": {"band_gap_eV": 1.63, "gap_type": "indirect", "least_direct_gap_eV": 1.77, "band_gap_with_spin_orbit_eV": 1.76}, "ground_state": {"method": "r²SCAN", "program": "dft", "energy_above_hull_meV_per_atom": 66, "band_gap_eV": 0.49, "band_gap_with_spin_orbit_eV": 0.62, "magnetic_order": "antiferromagnetic"}, "notes_on_the_results": {"notes": ["The gap with spin–orbit coupling is HSE06's, plus the 0.13 eV that the coupling adds to the gap in r²SCAN on this structure.", "The coupling changes the ground state's gap by at most a third, and on average narrows its direct gaps by under a third of the least one, so the bands are taken not to be inverted by it.", "The remaining notes are on the crystal's structure and ground state.", "Another structure of this formula, one built by analogy with a form of Ba₂GdO₄, in space group I4/mmm, lies 55 meV per atom below the crystal.", "The ground state's band edges weren't searched for again with spin–orbit coupling, so its gap with that may be too wide."]}, "run_times": {"this_property": ["HSE06 single point with band energies, 2 runs (28 atoms, 8 k-points, bands at 1 k-point, spin-polarised): 5.3 to 7.6 min each on 32 vCPUs (Intel Xeon).", "PBEsol+U single point, 2 runs (28 atoms, 8 k-points, spin-polarised): 39 to 57 s each on 4 vCPUs (Intel Xeon).", "PBEsol+U search for the lowest filling of the orbitals (28 atoms, 8 k-points, spin-polarised, light settings): 31 s on 4 vCPUs (Intel Xeon).", "Together these used 7.0 vCPU-hours."]}}